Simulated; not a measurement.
{"formula": "Sc4AsS2", "space_group": "Cmcm", "property": "orbital make-up of the electronic states", "method": {"name": "r²SCAN, with Löwdin's projections of the states", "program": "our DFT code", "known_error": "In our tests on 61 crystals, our DFT code and VASP agreed within 0.05 eV on a centre and 1 point on a share nine times in ten, but another choice of orbitals often changes a share by 10 to 60% of itself, and typically moves a centre by 0.1 eV, or by 0.3 for an early metal's d and 0.7 for a metal's p."}, "notes": ["Our DFT code projects the states on free atoms' orbitals, made orthogonal by Löwdin's method, and our own script averages over energy, so counts and shares are approximate.", "A shell's centre is the mean energy of the middle 80% of its filled states, over all its element's atoms, and its marks are the means around their 10% and 90% points. Its count includes its share of the bonds, so a formally empty shell has one too.", "Energies are from the Fermi level, and states are counted down to −17 eV. A shell may have gaps between its marks, so its centre is a mean and needn't be a level. Weight in a distant band can pull a mark far out, and the centre too.", "Densities of states are of both spins, and are converged to about 5%, except beside narrow peaks and in dips. Those at the Fermi level are averaged over about 0.1 eV, so beside a steep edge they take in its tail.", "The rest of the states lies in shells that aren't named, such as most elements' outer s, or in no orbital, as between the atoms. Most metals' empty p shells aren't projected on, so their neighbours' counts and shares take in part of that weight.", "The d shell of Sc is wide enough to take in part of the neighbours' states, so its weight in the filled states and at the Fermi level can be too high."], "values": {"filled_shells": {"Sc 3d": {"electrons_per_atom": 2.0, "centre_eV": -2.53, "lower_mark_eV": -8.1, "upper_mark_eV": -0.2}, "As 4s": {"electrons_per_atom": 1.6, "centre_eV": -11.55, "lower_mark_eV": -11.9, "upper_mark_eV": -10.7}, "As 4p": {"electrons_per_atom": 4.1, "centre_eV": -3.48, "lower_mark_eV": -4.9, "upper_mark_eV": -2.6}, "S 3p": {"electrons_per_atom": 4.7, "centre_eV": -5.62, "lower_mark_eV": -6.6, "upper_mark_eV": -4.5}}, "states_at_the_fermi_level_per_eV_per_atom": 0.54, "mean_states_per_eV_per_atom_in_ranges_from_the_fermi_level": {"−1.5 to 0 eV": 0.48, "−0.3 to 0 eV": 0.6, "0 to 0.3 eV": 0.51, "0 to 1.5 eV": 0.7}, "shares_at_the_fermi_level_percent": {"Sc 3d": 86, "S 3p": 2, "As 4p": 1, "the rest": 11}, "states_at_the_fermi_level_per_eV_per_atom_of_its_element": {"Sc 3d": 0.82, "As 4s": 0.007, "As 4p": 0.038, "S 3p": 0.047}}, "structure": {"cell": {"a": 3.698, "b": 11.968, "c": 12.138}, "sites": [["Sc", "4a", 0, 0, 0], ["Sc", "4c", 0, 0.4445, 0.25], ["Sc", "8f", 0, 0.2705, 0.6216], ["As", "4c", 0, 0.1074, 0.25], ["S", "8f", 0, 0.3648, 0.0612]], "relaxed_in": "r²SCAN", "starting_structure": "a calculated one from the Open Quantum Materials Database"}, "ground_state": {"method": "r²SCAN", "program": "our DFT code", "energy_above_hull_meV_per_atom": 11, "magnetic_order": "none"}, "notes_on_the_results": {"notes": ["Within 1.5 eV of the Fermi level the density of states, per eV and atom and averaged over about 0.1 eV, is highest (0.99) at +1.10 eV. Within 1.5 eV of the Fermi level it is lowest (0.013) at the lower end of that range."]}, "run_times": {"this_property": ["Our DFT code, r²SCAN single point with density of states (14 atoms, 300 k-points, 2,166-point k-mesh for the density of states): 42 s on 16 vCPUs (AMD EPYC)."]}}